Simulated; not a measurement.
{"fragment": "PH2", "formula": "PH2", "face": "NiSi(111)", "about": "Part of a network of reactions for the thermal atomic layer deposition of NiSi on itself. The slab was cut from the crystal at rev-vdW-DF2's lattice (a = 5.156, b = 3.364, c = 5.600 Å), and is 8.2 Å thick, with its lowest 57% of atoms held and Ni and Si outermost. In rev-vdW-DF2 it had the lowest surface energy, by only 1 to 3%, of 39 endings of 9 low-index faces that aren't polar, each in its smallest cell, at chemical potentials midway between those of the film's equilibria with its two neighbouring solids. In rev-vdW-DF2's tests of this slab with Cl, CO and an adatom, a finer k-mesh than the energies' moved an energy of adsorption by up to 0.01 eV (0.8%), a wider cell (where the site was the same) by 0.009 eV (0.7%), and more held layers by 0.03 eV (2.3%), where the percentages are of those energies' mean size.", "method": "Plane-wave PAW DFT. rev-vdW-DF2 made the structures and vibrations, from starts that learned potentials proposed, and r²SCAN+rVV10, optB88-vdW and RPBE are single points on those structures. optB88-vdW is close kin to rev-vdW-DF2, so their agreement shows little, and RPBE has no dispersion, so it binds large fragments too weakly. A star marks what is adsorbed. Each fragment is alone in its cell on a clean face, where a film that grows is crowded and rough. Energies are electronic, with no zero-point energy unless they say so. The slab is Ni42Si48, with its lowest 51 atoms held, in a cell of 1.16 nm² by 25 Å, with a dipole correction. Its k-mesh is 2×2 shifted for structures and 3×3 shifted for energies, which are extrapolated from a Gaussian smearing of 0.2 eV. Each energy had a search for lower electronic states. rev-vdW-DF2's also tested for a magnet, and the other methods have spin only where it found one. Free molecules and solids were relaxed in rev-vdW-DF2 too, in cells and meshes of their own, and each method has one cutoff for them and the slab. Atoms count as bonded within 1.22 times the sum of their covalent radii plus 0.1 Å, and hollows of different stacking aren't told apart. Wavenumbers are with the slab held still, so by the reduced mass the stretch of a bond to one of its atoms is too low, by up to about half where that atom is much the lighter.", "search": "The learned potential PET-MAD relaxed 32 starts, which were made by docking it at random sites. It then tried 16 changes to the lowest. Another learned potential relaxed 96 more starts. DFT relaxed 5 of the proposed structures.", "known_errors": ["Against 9 binding energies of H, O and small molecules on Ru, Rh and Ir, derived from measurements, the mean absolute error was 0.33 eV (29% of the mean size) in rev-vdW-DF2, 0.49 (43%) in r²SCAN+rVV10, 0.33 (29%) in optB88-vdW and 0.29 (25%) in RPBE. In rev-vdW-DF2, all of them were too strong. RPBE's error is mostly that of NH₃ and two alkanes, which it binds too weakly or not at all. In rev-vdW-DF2, 7 differences between them of over 0.2 eV (0.61 on average) were 25% off, and 100% had the right sign. So rev-vdW-DF2 missed our pass mark (0.2 eV and 25%, with differences under 50% off and 85% right in sign). Trends between faces are barely tested. No measured case had a halogen, a precursor or a large ligand, or was on Mo or a compound.", "A random 75 early fragments were searched again, about three times as hard and from another seed. In rev-vdW-DF2 that found a state over 0.1 eV lower (3% of a mean formation energy) in 6 of them, by at most 0.8 eV. The larger ones among them had had about 50 to 65 starts on PET-MAD, where later ones have 112."], "formation_energy_eV": {"reaction": "PH3(g) → PH2* + 0.5 H2(g)", "rev-vdW-DF2": -1.07, "r²SCAN+rVV10": -1.27, "optB88-vdW": -1.01, "RPBE": -0.65, "range": "0.62 eV, 62% of their mean size (0.26 eV without RPBE)", "signs": "agree"}, "in_rev-vdW-DF2": {"bonded": "P to 1 Ni and 1 Si", "bonds_to_the_slab_Å": {"P1–Si(s)": [2.24], "P1–Ni(s)": [2.27]}, "own_bonds_Å": {"P1–H2": 1.42, "P1–H3": 1.42}, "bader_charge_e": -0.4, "bader_charges_e": {"P1": 0.46, "H2": -0.43, "H3": -0.43}, "work_function_eV": {"clean": 4.92, "with_it": 4.51}, "d_band_centre_of_the_bonded_atoms_when_clean_eV": -2.02, "largest_move_of_a_slab_atom_Å": 0.18, "wavenumbers_cm-1": "105 172 302 403 434 555 1026 2316 2348", "poses_and_their_eV_above_it_on_the_structures_mesh": [["P to 1 Ni and 1 Si", 0.0], ["P to 1 Si", 0.08], ["P to 1 Ni and 1 Si", 0.09], ["P to 2 Si", 0.12]], "structure_Å": "P1 0.00 0.00 1.81; H2 -1.23 0.00 2.53; H3 0.88 0.63 2.73; Ni(s) 0.53 -1.08 -0.12; Si(s) -0.11 1.26 -0.03"}, "run_times": ["a search for a fragment's poses with the learned potential PET-MAD (93 atoms): 132 s on 16 vCPUs (AMD EPYC).", "relaxations with a learned potential, and not DFT (93 atoms): 11 s on one shared H100.", "rev-vdW-DF2 relaxation of a slab, 6 runs (90 to 93 atoms): 40 to 125 s each on 16 vCPUs (AMD EPYC).", "rev-vdW-DF2 single point on a slab, with a search for lower electronic states, 4 runs (90 to 93 atoms): 27 to 449 s each on 16 vCPUs (AMD EPYC).", "r²SCAN+rVV10 single point on a slab, with a search for lower electronic states, 2 runs (90 to 93 atoms): 126 to 228 s each on 16 vCPUs (AMD EPYC).", "optB88-vdW single point on a slab, with a search for lower electronic states, 2 runs (90 to 93 atoms): 44 to 67 s each on 16 vCPUs (AMD EPYC).", "RPBE single point on a slab, with a search for lower electronic states, 2 runs (90 to 93 atoms): 29 to 70 s each on 16 vCPUs (AMD EPYC).", "rev-vdW-DF2 force constants of an adsorbate by finite differences in the DFT code (93 atoms): 403 s on 16 vCPUs (AMD EPYC)."]}